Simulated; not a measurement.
{"formula": "VCo4Ge2", "space_group": "R-3m", "property": "magnetic ground state among collinear orders", "method": {"name": "r²SCAN", "program": "dft", "known_error": "On metals of V to Ni other than oxides and halides in our tests, it told rightly whether a magnet has a net moment or is an antiferromagnet in 82 of 96, made strong magnets' net moments 14% too large on average, and gave moments to 13 of 22 that have no magnetic order. Its competing phases and elements may have used any of our builds. Put on one zero, their energies agreed within 0.13 meV per atom in nine of ten, but about one magnetic run in fifty ended in another state."}, "notes": ["The moments are spins alone, and a site's is that within a sphere whose radius is about 0.4 of its atom's shortest bond.", "A label such as Co1 counts that element's sites, in the structure's order.", "r²SCAN puts the magnetic metals Cr, Fe and Co too low in energy beside many of their compounds, so one that has been made can seem unstable, most of all where that element is among its competing phases.", "Plain r²SCAN's moments in the antiferromagnetic metals that we tested were about right where the measured ones are large, but 1 to 2 μB too high where those are about 2 μB or less. Plain r²SCAN also gives moments, small or large, to many metals that have no magnetic order."], "caution": "Some of these results are doubtful; see the notes after them.", "structure": {"cell": {"a": 3.953, "c": 19.358}, "sites": [["V", "3a", 0, 0, 0], ["Co", "6c", 0, 0, 0.1233], ["Co", "6c", 0, 0, 0.3726], ["Ge", "6c", 0, 0, 0.2448]], "relaxed_in": "r²SCAN", "starting_structure": "a calculated one from the Alexandria database"}, "values": {"magnetic_order": "antiferromagnetic", "kind_of_order_is_decided_in_this_method": true, "net_moment_μB_per_formula_unit": 0.0, "site_moments_μB": {"Co1": [0.89, -0.89], "Co2": [0.99, -0.99]}, "list_of_orders": [{"order": "the ground state's order (spins opposed in 1/3 of the Co1–Co2 pairs at 2.77 Å, 1/3 of the Co1–Co1 pairs at 2.82 Å and 2/3 of the Co1–Co2 pairs at 3.89 Å)", "energy_meV_per_magnetic_atom": -24}, {"order": "spins opposed in 1/3 of the Co1–Co2 pairs at 2.77 Å, 2/3 of the Co1–Co1 pairs at 2.82 Å and 2/3 of the Co1–Co2 pairs at 3.89 Å", "energy_meV_per_magnetic_atom": -11.6}, {"order": "spins opposed in 2/3 of the Co1–Co2 pairs at 2.77 Å, 2/3 of the Co1–Co1 pairs at 2.82 Å and 2/3 of the Co1–Co2 pairs at 3.89 Å", "energy_meV_per_magnetic_atom": -8.0}, {"order": "parallel spins (0.2 to 0.9 μB on Co)", "energy_meV_per_magnetic_atom": 0}]}, "ground_state": {"method": "r²SCAN", "program": "dft", "energy_above_hull_meV_per_atom": 143}, "notes_on_the_results": {"notes": ["By their coarse meshes of k-points, the list's energies can be several meV off.", "Spins are opposed in 1/3 of the Co2–Co2 pairs at 2.74 Å and in 1/3 of the Co1–Co2 pairs at 2.80 Å.", "This is the lowest state found from 11 collinear starts. The list's distances and energies, per Co, are from rougher runs with fewer k-points, on the structure relaxed from parallel spins. With the two compared states relaxed and with the full k-points, this state lies 38 meV per Co below parallel spins. The list leaves out further states, from −6.3 up.", "In its magnetic order, a distortion strains the crystal by up to 2.7% and shifts atoms by up to 0.03 Å, which is averaged out in the structure that is given."]}}